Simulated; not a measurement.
{"formula": "Ti2C", "space_group": "Fd-3m", "property": "dilute substitutional solute", "of": {"solute": "Al"}, "method": {"name": "r²SCAN supercell, relaxed in a fixed cell and corrected for its strain", "program": "dft", "known_error": "In pure non-magnetic metals, plain r²SCAN missed 22 measured heats of solution by 0.13 eV on average and up to 0.5, 32 changes of volume by 0.6 Å³ and up to 3.8, with transition metals' the worst, and 18 bindings with a vacancy by 0.07 eV and up to 0.2, and all three heats at saturation were 0.3 to 0.7 eV too high; no compound was checked."}, "notes": ["One atom of Al took the place of one of Ti or C in a supercell of 72 atoms that repeats every 10.6 Å, and the atoms were relaxed in the fixed cell. Each of two unlike sites was calculated."], "structure": {"origin_choice": 2, "cell": {"a": 8.621}, "sites": [["Ti", "32e", 0.2437, 0.2437, 0.2437], ["C", "16c", 0, 0, 0]], "relaxed_in": "r²SCAN", "starting_structure": "a calculated one from the Materials Project"}, "values": {"replaces": "Ti", "heat_of_solution_from_its_element_eV": 1.24, "chemical_potential_of_the_replaced_atom_for_that_heat_from_its_element_eV": 0.0, "heat_of_solution_at_saturation_eV": 2.43, "change_of_volume_Å3_per_solute_atom": -2.2, "strongest_binding_with_a_neighbouring_vacancy_that_is_not_rare_at_that_chemical_potential_eV": 1.0, "that_vacancy_is_of": "C"}, "ground_state": {"method": "r²SCAN", "program": "dft", "energy_above_hull_meV_per_atom": 5, "magnetic_order": "none"}, "notes_on_the_results": {"notes": ["Its heat of solution on Ti is 1.24 eV, counted from fcc Al (space group Fm-3m). That is for the growth of the host that favours the solute most, with a chemical potential, counted from the element at 0 K, of 0.00 eV for Ti, in equilibrium with elemental Ti. The heat would be 3.45 eV on C, in the growth that favours each. At saturation the heat on Ti is 2.43 eV, with chemical potentials, counted from the elements at 0 K, of −1.18 eV for Al and 0.00 eV for Ti, in equilibrium with elemental Ti and solid Ti₃Al from the Materials Project. The higher the heat at saturation, the less dissolves.", "With the Al on Ti, relaxing moves the nearest atoms: 3 C by under 0.01 Å. The Al ends 0.03 Å off the site, and as nearest neighbours has 3 C at 2.12 Å. By the cell's stress and the host's bulk modulus, each atom of Al would shrink the crystal by 2.2 Å³, or 17% of a mean atom's volume. This state has no moments, and no run started with one on the solute.", "On C the Al would change the volume by +11.2 Å³, and has 6 Ti at 2.41 Å.", "Its binding energy with a vacancy of C at 2.10 Å is 1.00 eV, so they attract. There the Al, which is on Ti, moves 0.10 Å away from the empty site. With other neighbours it is 0.35 eV for Ti at 2.89 Å, 0.19 eV for Ti at 3.20 Å and 0.15 eV for Ti at 3.05 Å. Each is counted from the solute and the vacancy in cells of their own, with every cell corrected for its strain. A lone vacancy takes 1.00 eV on C and 5.01 eV on Ti, in the growth for which the heat of solution is given. A kind that takes over 0.3 eV more than the cheapest is rare, and its binding doesn't count.", "No site between the atoms was calculated. Each cell was relaxed again after the Al, or a lone vacancy's neighbour, had been pushed 0.3 Å off its place, so that no symmetry could hold it. That gained no more than 0.02 eV. A lower form may still have been missed. Zero-point motion and the entropy of vibrations are left out."]}, "run_times": {"this_property": ["Choice of a supercell: 3 s on 16 vCPUs (AMD EPYC).", "r²SCAN single point, 3 runs (12 atoms, 1,080 k-points): 50 to 64 s each on 4 vCPUs (AMD EPYC), summing to 2.7 min.", "r²SCAN single point, 16 runs: from 2.2 min (72 atoms, 3×3×3 k-mesh, spin-polarised) to 5.8 min (71 atoms, 180 k-points) on 16 vCPUs (AMD EPYC), summing to 61 min.", "r²SCAN relaxation in a fixed cell, 24 runs (3×3×3 k-mesh): from 44 s (72 atoms, 4 steps) to 2.4 min (71 atoms, 5 steps) on 16 vCPUs (AMD EPYC), summing to 37 min.", "Together these used 26 vCPU-hours.", "Its runs, timed or not, include those on the perfect crystal, but not any shared ones behind its elements' energies and its competing phases."]}}